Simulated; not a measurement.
{"formula": "ZnWO4", "space_group": "C2/c", "property": "lattice thermal conductivity", "of": {"temperature_K": 300}, "method": {"name": "the phonons' Boltzmann equation with three-phonon, four-phonon and isotope scattering, and wave-like tunnelling between branches, on forces from r²SCAN+rVV10", "program": "The DFT code, phono3py 4.13 and FourPhonon 1.3, with our own scripts for the force constants", "known_error": "In our test of r²SCAN+rVV10 near 300 K on 14 crystals of layers or chains, and none of molecules, it was typically a factor of 1.4 from the measured value, and mostly too high."}, "notes": ["The crystal is taken as perfectly ordered, and any mixing of its elements on one kind of site, as in a solid solution, would usually lower the conductivity, and greatly if their masses differ widely.", "The conductivity is a mean over directions, for the perfect lattice as it is at 0 K, whether or not that survives to this temperature.", "The force constants were fitted to the forces in 118 randomly displaced supercells, with Born charges found by perturbation theory with r²SCAN.", "Across weak bonds the value is the least sure: in three layered crystals, other random supercells moved it by 11 to 24%, and the ratio of the best direction to the worst by up to 37%.", "The strongest bonds set the cubic forces' share, which says little of a loosely held atom.", "The carriers' medians are weighted by the heat that each mode carries, and that of the free path needn't be the product of the other two. These medians follow whichever modes still carry the heat, so more scattering can raise them.", "The carriers' speed along a direction is only its part that way, and the figures that name no direction are of the mean.", "Branches are counted from the lowest at each wavevector.", "The phonons' mesh has 770 wavevectors, and a listed mode's share of the heat is that of all its equivalent wavevectors together. The modes nearest Γ also stand for the longer waves that the mesh misses, so their shares, and those of the lowest frequencies, depend on the mesh.", "Tunnelling between branches is in the conductivity, and is left out of the shares of the heat and of the medians.", "The grains' walls are taken to scatter every phonon. The values by axis within one grain have the bulk crystal's tunnelling.", "An element's sites are numbered in the order in which the structure lists them.", "Wavevectors q are in the reciprocal axes of the conventional cell. After ≡ comes the shortest equivalent one.", "The values leave out spin–orbit coupling.", "The remaining notes are on the crystal's structure and ground state.", "In a wide-gap oxide of Ti, V, Nb, Ta, Mo or W, the gap in r²SCAN+rVV10 is typically 0 to 15% below the measured edge of absorption, by our tests."], "caution": "The crystal's structure or ground state is in some doubt; see the notes after the results.", "values": {"conductivity_W_per_m_K": 6.0, "conductivity_by_axis_W_per_m_K": {"a": 9.7, "b": 1.4, "c": 9.4}, "principal_conductivities_W_per_m_K": [1.4, 6.4, 10], "isotopically_pure_conductivity_W_per_m_K": 6.0, "conductivity_in_100_nm_grains_W_per_m_K": 4.2, "conductivity_by_axis_within_one_100_nm_grain_W_per_m_K": {"a": 6.7, "b": 0.91, "c": 6.6}, "frequency_below_which_heat_is_carried_in_100_nm_grains_cm-1": {"50%": 68, "90%": 275}, "percent_of_heat_by_the_lowest_three_branches_in_100_nm_grains": 63, "lattice_thermal_diffusivity_mm2_per_s": 2.3, "isochoric_heat_capacity_MJ_per_m3_K": 2.6, "heat_carriers": {"median_free_path_nm": 28, "median_speed_km_per_s": 2.4, "median_lifetime_ps": 11, "percent_of_heat_capacity_that_carries_half_the_heat": 1.3}, "heat_carriers_along_the_best_direction": {"median_speed_km_per_s": 2.3, "median_lifetime_ps": 11, "percent_of_heat_capacity_that_carries_half_the_heat": 0.98}, "heat_carriers_along_the_worst_direction": {"median_speed_km_per_s": 1.1, "median_lifetime_ps": 32, "percent_of_heat_capacity_that_carries_half_the_heat": 0.15}, "frequency_below_which_heat_is_carried_cm-1": {"50%": 54, "90%": 190}, "percent_of_heat_by_frequency_cm-1": {"0 to 50": 44, "50 to 100": 36, "100 to 150": 7, "150 to 200": 3, "200 to 250": 2, "250 to 300": 2, "300 to 350": 1, "over 350": 5}, "percent_of_heat_by_branch": {"1": 17, "2": 26, "3": 30, "4": 7, "5": 2, "6": 2, "7 to 36": 15}, "modes_that_carry_the_most_heat": [{"branch": 3, "at": "q = (1/7, 1/5, −1/11)", "equivalent_wavevectors": 4, "frequency_cm-1": 47, "speed_km_per_s": 5.4, "lifetime_ps": 24, "percent_of_heat": 3.0}, {"branch": 3, "at": "q = (1/7, 0, −1/11)", "equivalent_wavevectors": 2, "frequency_cm-1": 46, "speed_km_per_s": 5.7, "lifetime_ps": 33, "percent_of_heat": 2.8}, {"branch": 3, "at": "q = (1/7, 1/5, 0)", "equivalent_wavevectors": 4, "frequency_cm-1": 54, "speed_km_per_s": 5.0, "lifetime_ps": 21, "percent_of_heat": 2.3}, {"branch": 3, "at": "q = (0, 0, 1/11)", "equivalent_wavevectors": 2, "frequency_cm-1": 39, "speed_km_per_s": 4.3, "lifetime_ps": 39, "percent_of_heat": 2.1}, {"branch": 2, "at": "q = (1/7, 1/5, −1/11)", "equivalent_wavevectors": 4, "frequency_cm-1": 25, "speed_km_per_s": 2.8, "lifetime_ps": 64, "percent_of_heat": 2.1}, {"branch": 2, "at": "q = (1/7, 0, −1/11)", "equivalent_wavevectors": 2, "frequency_cm-1": 23, "speed_km_per_s": 2.9, "lifetime_ps": 92, "percent_of_heat": 2.1}, {"branch": 3, "at": "q = (0, 1/5, 1/11)", "equivalent_wavevectors": 4, "frequency_cm-1": 41, "speed_km_per_s": 4.0, "lifetime_ps": 26, "percent_of_heat": 2.0}, {"branch": 2, "at": "q = (0, 0, 1/11)", "equivalent_wavevectors": 2, "frequency_cm-1": 25, "speed_km_per_s": 2.9, "lifetime_ps": 79, "percent_of_heat": 1.9}], "heat_capacity_weighted_anharmonic_linewidth_percent_of_frequency": 2.5, "cubic_forces_at_classical_thermal_displacements_percent_of_harmonic": 14, "four_phonon_percent_of_heat_carrying_phonons_scattering": 9, "tunnelling_percent_of_conductivity": 5}, "measured": ["Measured on ZnWO4 (P2/c): thermal conductivity 4.54 W/(m K) (along c, 300 K, steady-state longitudinal heat flow).", "Measured on ZnWO4 (P2/c): thermal conductivity 3.17 W/(m K) (along b, 300 K, steady-state longitudinal heat flow).", "Measured on ZnWO4 (P2/c): thermal conductivity 4.76 W/(m K) (along a, 300 K, steady-state longitudinal heat flow)."], "structure": {"cell": {"a": 6.424, "b": 12.383, "c": 4.757, "beta": 131.7}, "sites": [["Zn", "4e", 0, 0.119, 0.25], ["W", "4e", 0, 0.5914, 0.25], ["O", "8f", 0.2251, 0.4551, 0.2557], ["O", "8f", 0.2282, 0.3222, 0.7672]], "relaxed_in": "r²SCAN+rVV10", "starting_structure": "a calculated one from the Alexandria database"}, "ground_state": {"method": "r²SCAN+rVV10", "program": "dft", "energy_above_hull_meV_per_atom": 67, "magnetic_order": "none"}, "notes_on_the_results": {"notes": ["The direction of the lowest principal value lies along b.", "The conductivity would be 10% higher without four-phonon scattering, and 2% lower in the relaxation-time approximation.", "Our own correction for the longest sound waves, which phono3py's mesh samples poorly, gives 12% of the conductivity.", "Tunnelling isn't calculated again for the mean values without four-phonon scattering, with one isotope of each element and in grains, but is held at 0.27 W/(m K).", "By the fitted force constants, the lowest optical mode at Γ is 71 cm⁻¹, moving the atoms mostly along a, with 67% of its kinetic energy on W, 22% on Zn and 11% on O; and the lowest mode of the waves that double the cell, at the zone-boundary point q = (1, 0, 0) ≡ (0, 1, 0), is 33 cm⁻¹, moving the atoms mostly along c, with 61% of its kinetic energy on W, 23% on Zn and 16% on O (10% on O1). Under 40 cm⁻¹ the fit can be off by tens of cm⁻¹, and can hide a weak instability.", "A separate calculation of its harmonic spectrum, by frozen waves, found no imaginary mode at its own wavevectors.", "The remaining notes are on the crystal's structure and ground state.", "The crystal lies 67 meV per atom above another structure of this formula, a measured one (COD 1520641) in space group P2/c."]}, "run_times": {"this_property": ["Drawing of randomly displaced supercells: 1 s on 4 vCPUs (Intel Xeon).", "r²SCAN+rVV10 single point, 82 runs: from 6 s (48 atoms, 2×2×2 k-mesh) to 24 s (60 atoms, 12 k-points) on 16 vCPUs (AMD EPYC), summing to 16 min.", "r²SCAN+rVV10 single point, 40 runs: from 13 s (36 atoms, 2×2×2 k-mesh) to 25 s (36 atoms, 12 k-points) on 4 vCPUs (AMD EPYC), summing to 12 min.", "r²SCAN DFPT permittivity and Born charges with their ground state (12 atoms, 75 k-points, further k-points of its own for the field's response): 10 s on 16 vCPUs (AMD EPYC).", "phono3py and FourPhonon, phonon Boltzmann transport with three-phonon scattering and randomly sampled four-phonon processes, after a fit of force constants to given forces (12 atoms, 770 three-phonon q-points): 9.6 min on 16 vCPUs (AMD EPYC).", "Together these used 7.8 vCPU-hours."]}}